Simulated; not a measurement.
{"formula": "RuSe2", "space_group": "Pa-3", "property": "each d shell's own U and V, and the gap and moments with them", "method": {"name": "linear response for U and V in r²SCAN, starting from the crystal as relaxed in r²SCAN", "program": "dft", "settings": {"element": "Ru"}, "run_in": "r²SCAN+U+V", "as_run": ["The DFT code calculated U and V by linear response in r²SCAN, without spin and with no atom moved, and repeated that until they were self-consistent."], "by_quantity": ["band gap: r²SCAN with its own U and V"], "in_general": "U, the repulsion within a d shell, and V, that with the ligands' p shells, come from their occupations' response to shifted levels, self-consistently in r²SCAN, on the ground state's structure and magnetic order. A U belongs to its functional and orbitals, here the 2+ ions'. Gaps missed measured ones by 0.4 eV on average in chlorides, bromides and chalcogenides, and 1 in oxides. MnF₂'s is over 3 eV too narrow. The DFT code calculates the states, their responses and each U and V. Our own scripts take means, gaps and orbitals' shares from its outputs, and the middle of any V that it gives only as a range.", "caveats": ["U and V are calculated, but the orbitals on which they act were chosen here partly for giving gaps nearer to some measured ones, perhaps including this crystal's."]}, "notes": ["The DFT code calculated U and V by linear response in r²SCAN, without spin and with no atom moved, and repeated that until they were self-consistent."], "values": {"mean_U_by_linear_response_in_r²SCAN_in_eV": 5.56, "mean_V_to_the_ligands_by_linear_response_in_r²SCAN_in_eV": 0.56, "band_gap_by_r²SCAN+U+V_in_eV": 1.17, "band_gap_by_r²SCAN+U_with_its_own_U_and_no_V_in_eV": 1.2, "largest_moment_of_an_atom_by_r²SCAN+U+V_in_μB": 0}, "structure": {"cell": {"a": 5.971}, "sites": [["Ru", "4a", 0, 0, 0], ["Se", "8c", 0.3803, 0.3803, 0.3803]], "relaxed_in": "r²SCAN", "starting_structure": "a measured one from the Crystallography Open Database"}, "notes_on_the_results": {"notes": ["U: Ru 5.56 eV. V: Ru–Se 0.56 eV at 2.49 Å.", "Raising the d levels of one Ru atom drives electrons out of its shell at 0.370 per eV with the potential held, and at 0.129 once the other electrons have responded. U is roughly the difference of those two rates' reciprocals.", "Occupations of the natural d orbitals, out of 1: Ru, 7.09 electrons, 0.94, 0.92 × 2, 0.38 × 2 of each spin.", "Band gap: U and V give 1.17 eV, the same U alone gives 1.20 eV, and plain r²SCAN gives 0.49 eV.", "Within 0.3 eV of the k-mesh's band edges, the valence band is 74% Se p and 22% Ru d, and the conduction band 92% Se p. Here d is counted on the 2+ ions' orbitals."]}, "run_times": {"this_calculation": ["r²SCAN+U+V self-consistent Hubbard parameters by DFPT with ground states and bands (12 atoms, 2×2×2 k-mesh, 4-point q-mesh): 82 s on 16 vCPUs (AMD EPYC)."]}}